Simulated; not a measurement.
{"formula": "Na4AgF5", "space_group": "Immm", "property": "refractive index and optical absorption", "method": {"name": "r²SCAN by independent particles, moved to HSE06's gap, without excitons, local fields, phonons or spin–orbit coupling", "program": "dft", "known_error": "In our tests on 54 crystals with direct gaps over 1.2 eV, it missed the refractive index measured below the gap by 3% on average, while Abbe numbers were about a quarter too high, and absorption near the edge was often only half the measured."}, "notes": ["The onsets share the error of HSE06's gap. In our tests on 80 compounds of Cu or Ag, HSE06 missed the measured gap by 0.35 eV on average, and was usually too narrow.", "The remaining notes are on the crystal's structure and ground state.", "r²SCAN puts Cu's and Ag's filled d levels too high, so such a compound's gap is typically 1 to 2 eV too narrow, and can close."], "structure": {"cell": {"a": 3.266, "b": 4.675, "c": 16.746}, "sites": [["Na", "4i", 0, 0, 0.2043], ["Na", "4i", 0, 0, 0.3977], ["Ag", "2a", 0, 0, 0], ["F", "2d", 0.5, 0, 0.5], ["F", "4j", 0.5, 0, 0.1116], ["F", "4j", 0.5, 0, 0.3012]], "relaxed_in": "r²SCAN", "starting_structure": "a calculated one, made by putting other elements into a structure from the Materials Project or the Crystallography Open Database and relaxing it with the learned potential PET-OMat"}, "values": {"refractive_index_at_long_wavelengths": 1.44, "electronic_permittivity": 2.09, "refractive_index_at_589_nm": 1.46, "refractive_index_at_589_nm_by_polarisation": {"along a": 1.45, "along b": 1.47, "along c": 1.44}, "birefringence_at_long_wavelengths": 0.021, "birefringence_at_589_nm": 0.026, "abbe_number": 55, "onset_of_direct_absorption_at_1_per_μm_eV": 5.04, "onset_above_band_gap_eV": 1.37, "onset_of_direct_absorption_at_10_per_μm_eV": 7.04, "direct_absorption_at_589_nm_per_μm": 0, "efficiency_of_an_ideal_solar_cell_0.5_μm_thick_by_direct_absorption_percent": 0.0}, "ground_state": {"method": "r²SCAN", "program": "dft", "energy_above_hull_meV_per_atom": 15, "magnetic_order": "none"}, "notes_on_the_results": {"notes": ["Every transition is moved up by 1.51 eV, which makes the least direct gap 4.57 eV, as in HSE06. The band gap in HSE06 is 3.68 eV, and without phonons nothing is absorbed between the two.", "The transition across r²SCAN's least direct gap, at Γ, is forbidden or nearly so: its Kane energy 2|p|²/m is under 0.01 eV. The first transition at that point whose mean Kane energy is 1 eV or more lies 2.12 eV higher.", "Direct absorption that is under 1 per μm, but can still matter in a thick piece, begins at the least direct gap of 4.57 eV.", "Some polarisation reaches 1 per μm at 5.02 eV, and at 5.56 eV all of them do, a spread of 0.54 eV. By axis, it is first reached at 5.49 eV along a, 5.02 eV along b and 5.56 eV along c.", "Up to 12 eV, the mean ε₂, smoothed by 0.1 eV, has a peak of 0.35 at 5.4 eV."]}, "run_times": {"this_property": ["HSE06 single point with band energies (10 atoms, 100 k-points, bands at 3 k-points): 12 s on 16 vCPUs (AMD EPYC).", "r²SCAN single point with independent-particle optics (10 atoms, 120 k-points, 74 bands, k·p interpolation between the k-points): 72 s on 4 vCPUs (Intel Xeon).", "r²SCAN single point with independent-particle optics (10 atoms, 120 k-points, 1 k-point for the optics, 16 empty bands): 25 s on 4 vCPUs (Intel Xeon).", "Together these used 9.7 vCPU-minutes."]}}